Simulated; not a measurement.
{"formula": "SiSe2", "space_group": "Ibam", "property": "core-level binding energy in X-ray photoemission", "of": {"line": "Si 2p3/2"}, "method": {"name": "HSE06 without the valence electrons' spin–orbit coupling, with a core electron taken out of one atom in a supercell of 48 atoms, and the valence electrons relaxed (ΔSCF)", "program": "dft", "known_error": "In our tests without moments, this calculation in HSE06 missed 25 measured lines of B to Ti by 0.45 eV on average, mostly on the low side."}, "notes": ["The hole leaves the supercell charged. The DFT code adds 0.39 eV for its periodic images, with the electrons' permittivity of 4.0 to 6.1 that it gives in r²SCAN.", "Counted from the valence band's top, an energy tells as much of that top as of the atom's charge, and a spectrum that is counted from the Fermi level would lie higher.", "The energies are the calculation's own, with no measured line to set their scale. In the supercell, the DFT code's search for a lower state of the electrons was off. Satellites, vibrations and surfaces are left out.", "The remaining notes are on the crystal's structure and ground state.", "A real form can lie above another if it is made at high pressure or temperature. DFT can also misrank two forms, as r²SCAN puts rutile above anatase, and hcp Co above bcc.", "The gap in r²SCAN+rVV10 is typically 20 to 30% too narrow, by our tests."], "caution": "The crystal's structure or ground state is in some doubt; see the notes after the results.", "structure": {"cell": {"a": 5.999, "b": 9.57, "c": 5.849}, "sites": [["Si", "4a", 0, 0, 0.25], ["Se", "8j", 0.2146, 0.1244, 0]], "relaxed_in": "r²SCAN+rVV10", "starting_structure": "a measured one from the Crystallography Open Database"}, "values": {"binding_energy_from_the_valence_band_top_eV": 100.28, "counted_from": "the valence band's top"}, "ground_state": {"method": "r²SCAN+rVV10", "program": "dft", "energy_above_hull_meV_per_atom": 15, "magnetic_order": "none"}, "notes_on_the_results": {"notes": ["The same calculation in plain r²SCAN gives 102.32 eV. Part of that difference is the core's own, and alike in all of the element's crystals.", "The remaining notes are on the crystal's structure and ground state.", "The crystal lies 15 meV per atom above another structure of this formula, one built by analogy with a form of SiS₂, in space group P2_1/c, whose strongest bonds, judged by their lengths, form layers."]}, "run_times": {"this_property": ["HSE06 single point (6 atoms, 32 k-points): 10 s on 16 vCPUs (AMD EPYC).", "r²SCAN DFPT permittivity and Born charges with their ground state (6 atoms, 5×5×5 k-mesh, 5×5×5 k-mesh for the density and further k-points of its own for the field's response): 10 s on 16 vCPUs (AMD EPYC).", "pydefect, image-charge correction: 2 s on 4 vCPUs (AMD EPYC).", "HSE06 ΔSCF core-level binding energy from a ground state and a spin-polarised core-hole run (48 atoms, 4 k-points): 20 min on 32 vCPUs (AMD EPYC).", "r²SCAN+rVV10 single point (6 atoms, 32 k-points): 3 s on 4 vCPUs (AMD EPYC).", "r²SCAN single point (6 atoms, 32 k-points): 4 s on 4 vCPUs (Intel Xeon).", "r²SCAN ΔSCF core-level binding energy from a ground state and a spin-polarised core-hole run (48 atoms, 4 k-points): 46 s on 16 vCPUs (AMD EPYC).", "Together these used 11 vCPU-hours."]}}